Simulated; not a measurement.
{"formula": "BaCeTcN4", "space_group": "P2_1/m", "property": "electric field gradients and quadrupole couplings", "method": {"name": "r²SCAN", "program": "dft", "known_error": "In our tests on 74 crystals, none a known magnet or with a U, 83 quadrupole couplings lay typically 10% from the measured ones, but small ones can be far off, and in four salts with nearly degenerate d orbitals Fe's Mössbauer splittings were mostly 1.6 to 3 times too large."}, "notes": ["The gradients are for atoms at rest. Vzz is the tensor's principal value of largest size. A coupling is the size of eQVzz/h, for the isotope's tabulated quadrupole moment Q (Stone, IAEA, INDC(NDS)-0833, 2021). A site's number counts its element's sites in the structure's order.", "Spin–orbit coupling is left out, which can move the gradients at and beside Ce. In our tests it moved some heavy elements' by next to nothing, and Bi's in Bi₂Se₃ by over half.", "The gradients are those of the magnetic state, whose order, uneven filling of the orbitals or slight distortion can give a site a gradient or an asymmetry that the structure's symmetry forbids. Where it makes a site's atoms differ, the largest is given. An NQR line leaves out the hyperfine field of that order, which would split it.", "The remaining notes are on the crystal's structure and ground state.", "r²SCAN leaves the 4f electron of trivalent Ce at the Fermi level, which can make an insulator a metal. A partly filled 4f shell has several states in r²SCAN, and a calculation can end in one that is up to 0.1 eV per atom above the lowest.", "Beside the open 4f shell of trivalent Ce, Eu or Yb, the gap in r²SCAN usually opens at the 4f levels, and was 4 to 8 times too narrow in our tests on five oxides.", "r²SCAN can choose the wrong magnetic order, or give one to a crystal that really has none."], "caution": "Some of these results are doubtful; see the notes after them.", "values": {"sites": {"Ba": {"Vzz_1e21_V_per_m2": -7.92, "asymmetry": 0.23, "isotope": "137Ba", "quadrupole_coupling_size_MHz": 45.2, "highest_NQR_line_MHz": 22.8}, "Ce": {"Vzz_1e21_V_per_m2": null}, "Tc": {"Vzz_1e21_V_per_m2": -7.03, "asymmetry": 0.03, "isotope": "99Tc", "quadrupole_coupling_size_MHz": 21.9, "highest_NQR_line_MHz": 3.66}, "N1": {"Vzz_1e21_V_per_m2": -0.86, "asymmetry": 0.85, "Vzz_axis": "at 21° to its shortest bond (to Tc)", "isotope": "14N", "quadrupole_coupling_size_MHz": 0.425, "highest_NQR_line_MHz": 0.408}, "N2": {"Vzz_1e21_V_per_m2": -1.42, "asymmetry": 0.87, "Vzz_axis": "towards a neighbouring Tc", "isotope": "14N", "quadrupole_coupling_size_MHz": 0.702, "highest_NQR_line_MHz": 0.678}, "N3": {"Vzz_1e21_V_per_m2": 0.85, "asymmetry": 0.9, "Vzz_axis": "at 57° to its shortest bond (to Tc)", "isotope": "14N", "quadrupole_coupling_size_MHz": 0.422, "highest_NQR_line_MHz": 0.412}}}, "structure": {"cell": {"a": 6.129, "b": 5.853, "c": 7.412, "beta": 106.5}, "sites": [["Ba", "2e", 0.2189, 0.25, 0.4266], ["Ce", "2e", 0.2841, 0.25, 0.9441], ["Tc", "2e", 0.7464, 0.25, 0.8286], ["N", "2e", 0.9264, 0.25, 0.6727], ["N", "2e", 0.9303, 0.25, 0.0609], ["N", "4f", 0.4453, 0.5073, 0.2046]], "relaxed_in": "r²SCAN", "starting_structure": "a calculated one from the Alexandria database"}, "ground_state": {"method": "r²SCAN", "program": "dft", "energy_above_hull_meV_per_atom": 0, "magnetic_order": "antiferromagnetic"}, "notes_on_the_results": {"notes": ["In 10²¹ V/m², Vzz comes out as +10.9 (asymmetry 0.44) at Ce. That isn't given as a value, since the f shell may be partly filled, and this calculation can't be relied on for which of its orbitals are filled.", "By Löwdin's projections, N1's p orbital along the axis of Vzz holds 1.33 electrons, and the two across it 1.37 each on average; N2's p orbital along the axis of Vzz holds 1.31 electrons, and the two across it 1.34 each on average; N3's p orbital along the axis of Vzz holds 1.33 electrons, and the two across it 1.35 each on average. These counts move charge from anions to cations, so they compare only between sites with like neighbours, and to about 0.03 electron. In our tests an imbalance of under 0.2 electron followed the gradient poorly.", "Where the asymmetry is near 1, Vzz's sign and axis say little."]}, "run_times": {"this_property": ["r²SCAN single point with electric field gradients (14 atoms, 160 k-points, spin-polarised): 94 s on 16 vCPUs (Intel Xeon).", "r²SCAN single point (14 atoms, 160 k-points, spin-polarised): 2.4 min on 16 vCPUs (Intel Xeon).", "Together these used 63 vCPU-minutes."]}}